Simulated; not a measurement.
{"molecule": "BCl3(NH3)", "what": "The cross section and rate for the ionisation of amminetrichloroboron by electrons, with its polarisability, in the gas", "formula": "H3BCl3N", "ligands": {"NH3": "ammine"}, "about": "Each species is calculated as one molecule in vacuum, in its lowest form found. Molecules are chosen to fill series, and some have never been made.", "series": ["The ions of MCl3(NH3), in the gas", "The ions of B(NH3)X3, in the gas", "The ions of BCl3L (L neutral), in the gas", "The ions of BClₙ(NH3), in the gas"], "method": {"structure": "The lowest form found of the neutral, a singlet, from starts that the learned potential OrbMol-v2 proposed. It was relaxed in ωB97X-D3(BJ), in PySCF.", "cross_section": "The binary-encounter-Bethe (BEB) model of Kim and Rudd (Phys. Rev. A 50, 3954), a formula with no fitted constant, on the binding and kinetic energies of Hartree–Fock orbitals from PySCF 2.15.1. Those are in def2-TZVP. The level with the largest share (94%) of the orbital that ωB97X-D3(BJ)'s ion lacks is moved to ωB97M-V's vertical ionisation energy, as is any that lies above that, and the others keep Hartree–Fock's energies, which are often too deep. The rates depend strongly on those levels, so they're rougher than the peak. It's the total over all the ions that a collision gives, but leaves out excitation followed by autoionisation. Orbitals of like energies are listed together. Atoms beyond Ne have that basis uncontracted, and SBKJC core potentials, after Huo and Kim (Chem. Phys. Lett. 319, 576). Ionisation from those cores is left out.", "on_G₀W₀'s_levels": "The same sum, on ωB97X-D3(BJ)'s orbitals in that basis, with their binding energies from PySCF's G₀W₀ (density-fitted, by analytic continuation), and with no level moved. Each estimates a band of the photoelectron spectrum, without spin–orbit coupling, though beyond about 20 eV a real band often breaks up into satellites. Levels that DFT puts deeper than 40 eV only keep DFT's energies, and are marked so. A level's make-up is Löwdin's, in the free atoms' orbitals.", "dipole_and_polarisability": "ωB97M-V without its VV10 term, in PySCF, with all electrons in x2c-TZVPPall and diffuse functions. The polarisability is the electronic part alone, from the dipole in small static fields."}, "checks_against_measurements": ["On 13 measured peak cross sections of main-group molecules (etchants, CO2 and halides of Si, Ga, Ge and Sn), BEB on Hartree–Fock's levels is off by a mean of 1.54 Å² (20.6%), and it misses the limits that were set beforehand (20% in values, 50% in their differences, and 85% of those with the right sign). Its mean signed error is -9.8%, and its largest is 3.71 Å². Its differences between related molecules are 38% off, and 10 of the 11 that are clearly not zero have the right sign. On those 13, BEB on G₀W₀'s levels is off by 22.7%, and misses the limits too. On 7 more (alcohols, oxides of nitrogen and C2H2), which are too few to judge, the two are off by 12.5% and 20.6%, or 16.1% and 19.5% with a rough value for SiMe4.", "The rates, and the cross sections away from the peak, aren't checked.", "On 240 measured photoelectron bands up to 20 eV, of 50 small closed-shell molecules with no metal (matched in order), G₀W₀ is off by a mean of 0.24 eV (1.6%) and at most 1.0 eV, which passes the limit of 3% that was set beforehand. On 58 measured first bands of closed shells, many with heavy atoms, G₀W₀ is off by a mean of 0.15 eV (1.3%) and at most 0.5 eV, which passes the limit of 3% that was set beforehand. Radicals' aren't checked.", "On 16 measured polarisabilities (of hydrides, halides, three metallocenes and OsO4), ωB97M-V is off by a mean of 0.31 Å³ (3.6%), which passes the limit of 6% that was set beforehand, as do its trends. It had no case like this one, so this counts as unchecked."], "vertical_ionisation_energy_eV": {"ωB97M-V": 10.51, "PBE0-D3(BJ)": 10.13, "r²SCAN-D4": 9.89, "B2GP-PLYP-D3(BJ)": 10.41, "CCSD(T)": 10.66}, "Hartree–Fock_orbitals_[binding_eV,kinetic_eV,electrons]": [[11.3, 25.5, 2, "moved to the ionisation energy"], [11.8, 24.8, 4], [12.4, 27.2, 2], [12.5, 23.4, 4], [14.9, 23.9, 4], [16.4, 28.3, 2], [20.2, 34.8, 2], [21.1, 36.5, 4], [29.0, 15.2, 4], [30.4, 16.8, 2], [35.5, 48.4, 2], [210.4, 297.0, 2], [426.9, 601.8, 2]], "BEB_cross_section_Å²": {"12 eV": 0.245, "15 eV": 1.95, "20 eV": 5.19, "30 eV": 9.68, "50 eV": 13.4, "70 eV": 14.1, "100 eV": 13.6, "200 eV": 10.6, "500 eV": 6.1, "1000 eV": 3.67}, "its_peak": {"eV": 72, "Å²": 14.1}, "BEB_rate_coefficient_for_Maxwellian_electrons_m³_per_s": {"kT = 2 eV": {"value": 2.7e-16, "with_the_methods'_highest_and_lowest_ionisation_energies": [2.6e-16, 3.1e-16]}, "kT = 3 eV": {"value": 2.5e-15, "with_the_methods'_highest_and_lowest_ionisation_energies": [2.5e-15, 2.8e-15]}, "kT = 5 eV": {"value": 1.8e-14, "with_the_methods'_highest_and_lowest_ionisation_energies": [1.8e-14, 1.9e-14]}, "kT = 10 eV": {"value": 9.7e-14, "with_the_methods'_highest_and_lowest_ionisation_energies": [9.6e-14, 1e-13]}}, "on_G₀W₀'s_levels": {"G₀W₀_levels_[binding_eV,kinetic_eV,electrons,make-up]": [[10.7, 25.8, 2, "100% Cl 3p"], [11.2, 25.0, 4, "99% Cl 3p"], [11.7, 28.1, 2, "85% Cl 3p"], [11.8, 23.4, 4, "99% Cl 3p"], [14.0, 24.2, 4, "75% Cl 3p"], [15.3, 28.6, 2, "53% Cl 3p"], [18.5, 35.2, 2, "47% N 2p"], [19.9, 37.0, 4, "66% N 2p, 28% H 1s"], [24.5, 15.4, 4, "80% Cl 3s"], [25.7, 17.2, 2, "71% Cl 3s"], [31.3, 49.1, 2, "58% N 2s, 29% H 1s"], [189.6, 296.6, 2, "100% B 1s", "DFT's"], [395.4, 601.3, 2, "100% N 1s", "DFT's"]], "BEB_cross_section_Å²": {"12 eV": 0.416, "15 eV": 2.55, "20 eV": 6.13, "30 eV": 11.1, "50 eV": 15.0, "70 eV": 15.6, "100 eV": 14.9, "200 eV": 11.5, "500 eV": 6.61, "1000 eV": 3.97}, "its_peak": {"eV": 69, "Å²": 15.6}, "BEB_rate_coefficient_for_Maxwellian_electrons_m³_per_s": {"kT = 2 eV": 3.5e-16, "kT = 3 eV": 3.2e-15, "kT = 5 eV": 2.2e-14, "kT = 10 eV": 1.1e-13}, "agreement": "Its first level, at 10.71 eV, is 2% above ωB97M-V's vertical ionisation energy. Its peak is 11% above that on Hartree–Fock's levels, and its rate at kT = 3 eV is 25% above theirs."}, "in_ωB97M-V": {"dipole_moment_D": 5.98, "mean_polarisability_Å³": 10.2}, "atoms_in_ωB97X-D3(BJ)_Å": "B 0.000 0.000 0.000; Cl -1.665 -0.699 -0.277; Cl 0.778 -0.565 1.553; Cl 1.097 -0.132 -1.455; N -0.240 1.591 0.204; H -0.850 1.747 1.004; H 0.653 2.054 0.366; H -0.673 1.982 -0.631", "run_times": ["ωB97X-D3(BJ) relaxations of a neutral species, with its vibrations, and its single points in four functionals and with spin–orbit coupling, and its ions at that structure, its Hartree–Fock orbitals and its dipole in small fields, in PySCF (8 atoms): 472 s on 4 vCPUs (AMD EPYC).", "ωB97X-D3(BJ) single points of a neutral and its cation, with the neutral's Hartree–Fock orbitals and G0W0 levels, in PySCF (8 atoms): 92 s on 4 vCPUs (Intel Xeon)."]}